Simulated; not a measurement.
{"formula": "ThRuSi3", "space_group": "I4mm", "property": "optical response and colour of a metal", "method": {"name": "r²SCAN", "program": "dft", "known_error": "In our tests on 21 metals, its reflectance near 633 nm missed the measured one by 4 percentage points in the median, but by 19 to 28 in copper, TiN and AuAl₂, and in an earlier test by 38 in VN."}, "notes": ["The spectrum is that of independent particles, without local fields or spin–orbit coupling. The free electrons' damping isn't calculated, but taken as 0.1 eV. The transitions between bands are smeared by 0.1 eV, and their lifetimes, which would smooth peaks and dips, are left out.", "A reflectance is a flat surface's at normal incidence, and the colour is that of its mirror reflection in daylight. They and ε are means over polarisations. The film is free-standing and has that mean ε, and the sunlight is AM1.5G. The sphere is far smaller than the wavelength, and a value for a range is a mean over photon energy.", "The lowest plasmon is taken as the first energy at which ε₁ rises through zero with an ε₂ under 2, or under 5 if that zero is sharp. The strongest peak of energy loss can lie far higher. Over 8 eV ε₁ often grazes zero, so the plasmon can be many eV wide, and another zero could have counted. Its energy hasn't been tested against measurement."], "values": {"unscreened_plasma_energy_of_free_electrons_eV": 3.74, "least_unscreened_plasma_energy_over_polarisations_eV": 3.56, "polarisation_of_plasmon_and_onset": "along c", "lowest_plasmon_eV": 17.18, "interband_onset_eV": null, "reflectance_percent": {"450 nm": 52, "550 nm": 54, "633 nm": 55, "650 nm": 55}, "permittivity_at_633_nm": {"ε1": 5.4, "ε2": 25}, "interband_ε2": {"0.5 eV": 21, "0.75 eV": 25, "1 eV": 24, "1.25 eV": 22, "1.5 eV": 31, "2 eV": 23, "3 eV": 18, "5 eV": 13}, "colour_CIELAB": {"L*": 78, "a*": 0, "b*": 2, "C*": 2}, "sunlight_absorbed_by_an_opaque_piece_percent": 46, "daylight_through_a_10_nm_film_percent": 19, "width_of_hyperbolic_range_eV": 0.0, "absorption_of_a_small_sphere_in_water_um2_per_um3": {"400 to 700 nm": 11, "700 to 1350 nm": 4.1}, "mean_interband_ε2_from_800_to_2500_nm": 24}, "structure": {"cell": {"a": 4.228, "c": 9.903}, "sites": [["Th", "2a", 0, 0, 0], ["Ru", "2a", 0, 0, 0.3394], ["Si", "2a", 0, 0, 0.5766], ["Si", "4b", 0, 0.5, 0.232]], "relaxed_in": "r²SCAN", "starting_structure": "a calculated one from the Materials Project"}, "ground_state": {"method": "r²SCAN", "program": "dft", "energy_above_hull_meV_per_atom": 0, "magnetic_order": "none"}, "notes_on_the_results": {"notes": ["The free electrons' plasma energy is 3.74 eV (3.6 across c and 4.1 along c). The plasmon is given for light polarised along c, where the crystal conducts best. That polarisation's ε₁ first rises through zero at 0.95 eV, but with an ε₂ of 23 that is too damped to count as a plasmon. The lowest zero that is sharp, or has little loss, is the plasmon at 17.18 eV.", "Up to 8 eV, the mean ε₂ of the transitions between bands has a local peak of 31 at 1.6 eV. For light polarised along c, the ε₂ of the transitions between bands is already over 1 at 0.3 eV, the lowest energy that is looked at, so no onset is given. A clear window, in which it stays under 1 just above the plasmon, is looked for only where the plasmon lies under 5 eV.", "At 633 nm, by axis, ε is 0.60 + 29i across c and 15 + 16i along c. Depending on the polarisation, it reflects 59% across c and 46% along c, a contrast of 14 points by the unrounded values.", "The absorption of a small sphere of it in water has no strong, clear peak between 0.5 and 5 eV, but rises to 41 μm² per μm³ by 5 eV. The sphere's plasmon needs ε₁ near −3.5 and a small ε₂.", "From 4.43 eV to 4.98 eV, ε₁ is negative for one polarisation and positive for another, and that is the widest of several such stretches. But to count as hyperbolic it has to be larger in size than ε₂ in both, and no such range is 0.05 eV wide. Within that stretch it comes nearest at 4.75 eV, where ε is −2.1 + 14i across c and 2.2 + 14i along c."]}, "run_times": {"this_property": ["r²SCAN single point with independent-particle optics (5 atoms, 600 k-points, 44 empty bands): 5.1 min on 4 vCPUs (Intel Xeon)."]}}